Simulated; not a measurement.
{"material": "amorphous Ge₂₁As₉Se₇₀", "family": "infrared chalcogenide glasses", "design": {"base": "Se", "second": "As", "second_percent": 9, "third": "Ge", "third_percent": 21, "fourth": null, "fourth_percent": 0}, "nominal_atomic_percent": {"As": 9.0, "Ge": 21.0, "Se": 70.0}, "method": "One cell of this glass, which learned potentials quenched from the melt and DFT then relaxed. One cell's values scatter about the glass's. The melts were cooled under a load, which was chosen to bring six trial glasses near their measured densities. So fast a quench leaves more disorder than a real glass has, and the composition may really crystallise or unmix. VASP then calculated the cells in r²SCAN+rVV10 at one k-point, without spin. A cell counts as relaxed if no force is over 0.15 eV/Å. A learned potential proposes how the ions follow a strain or a field, and directions in which it slides are pinned. That can leave one cell's modulus a fifth too high. The moduli are Voigt's averages, an upper bound. Neighbours are counted within 0.4 Å of the sum of their covalent radii but not across four-membered rings, and their means are over the atoms. The mean bond length averages each kind of bond's median. The formation energy is from the elements' crystals and molecules, whose runs had their own cutoff and k-meshes, with no correction. The electrons' responses are plain r²SCAN's. The spectrum is of independent electrons on a finer mesh, with the empty bands raised by HSE06's shift. Tauc's line is fitted where α is 100,000 to 400,000 per cm. The index is at 1550 nm, from that spectrum alone. The index leaves out the defects' absorption, below the Tauc gap or under 0.25 eV in r²SCAN. A nearly gapless cell's index can be a fifth from the others'.", "check_against_measurements": {"summary": "Against measurements on chalcogenide films and glasses, this method's mean error, and its root-mean-square error in a change, were: density 3% low and 4% (32 cases, and 1 with no value); Young's modulus 14% low and 20% (32 cases); index 7% high and 11% (18 cases); dielectric constant κ 4% high and 24% (8 cases, and 2 with no value); Tauc gap 22% low and 29% (27 cases). Over amorphous materials of all sorts, they were 1% high and 2% for 50 bond lengths, and 1% high and 13% for 53 coordination numbers. Between like materials the Tauc gap did no better than predicting no change. There were too few cases to judge dielectric constant κ. No formation energy or thermal conductivity was compared.", "properties": {"density": {"bar": "met", "least_change_taken_as_resolved": "10%"}, "Young's modulus": {"bar": "missed, with an error in a change of 20%, against a bar of 13% and 44% for predicting no change", "least_change_taken_as_resolved": "22%"}, "refractive index": {"bar": "missed, with an error in a change of 11%, against a bar of 3.5% and 22% for predicting no change", "least_change_taken_as_resolved": "13%"}, "mean bond length": {"bar": "missed, with an error in a change of 2.7% among films, against a bar of 2% and 22% for predicting no change", "least_change_taken_as_resolved": "4%"}, "mean coordination number": {"bar": "missed, with an error in a change of 13% (15% among films), against a bar of 10% and 69% for predicting no change", "least_change_taken_as_resolved": "17%"}}, "failed": {"Tauc gap, between like materials": "an error in a change of 29%, against a bar of 9% and 24% for predicting no change"}}, "atoms_in_the_cell": {"As": 10, "Ge": 21, "Se": 71}, "density_g_per_cm3": 4.104, "youngs_modulus_gpa": 12.46, "mean_coordination": 2.51, "mean_bond_length_angstrom": 2.386, "formation_energy_ev_per_atom": -0.127, "static_dielectric_constant": 8.175, "refractive_index": 2.459, "tauc_gap_ev": 1.75, "bulk_modulus_gpa": 11.928, "shear_modulus_gpa": 4.699, "electronic_dielectric_constant": 6.019, "hse06_gap_between_levels_at_gamma_ev": 1.706, "failures": [], "structure_from_the_learned_potential": {"cubic_cell_side_angstrom": 14.734, "positions_angstrom": {"As": [[9.798, 1.68, 13.618], [2.674, 6.729, 4.955], [8.791, 4.124, 1.388], [0.372, 1.43, 8.153], [0.106, 13.549, 10.768], [13.765, 6.355, 4.358], [3.445, 2.784, 8.884], [9.148, 8.619, 11.631], [6.313, 9.484, 8.952], [14.503, 5.908, 9.497]], "Ge": [[2.611, 0.954, 12.369], [9.992, 13.749, 6.151], [5.722, 12.543, 8.327], [10.48, 7.668, 4.897], [5.581, 5.859, 8.075], [8.452, 0.082, 8.635], [7.262, 11.009, 13.492], [13.677, 4.492, 0.725], [14.133, 12.38, 3.222], [12.58, 4.345, 12.086], [11.428, 11.069, 3.841], [6.788, 3.074, 9.775], [10.524, 6.563, 14.195], [2.212, 3.588, 14.373], [4.512, 9.748, 13.04], [5.317, 5.579, 2.795], [13.514, 0.307, 5.593], [7.615, 6.553, 5.216], [8.364, 14.073, 0.36], [4.097, 12.522, 5.031], [2.328, 10.135, 3.354]], "Se": [[14.145, 8.297, 9.12], [2.41, 14.262, 10.509], [8.75, 8.259, 6.424], [8.968, 2.163, 9.692], [3.343, 5.201, 8.506], [5.126, 12.029, 13.024], [4.392, 10.909, 9.392], [11.346, 0.23, 4.671], [12.346, 5.045, 8.813], [4.695, 6.177, 0.586], [12.109, 12.345, 1.969], [12.403, 4.342, 4.15], [6.613, 4.705, 6.278], [3.853, 8.494, 11.09], [12.81, 9.038, 10.848], [13.649, 2.462, 6.539], [4.329, 13.865, 6.953], [7.033, 5.477, 9.926], [1.088, 5.513, 0.368], [13.443, 11.121, 5.113], [10.575, 8.864, 13.558], [14.293, 5.953, 11.896], [2.475, 9.155, 14.186], [13.901, 3.222, 2.745], [12.564, 3.072, 10.089], [12.388, 6.462, 0.972], [9.495, 11.704, 5.042], [7.291, 11.089, 7.359], [0.182, 12.247, 12.821], [6.476, 8.814, 13.997], [2.231, 11.091, 5.5], [6.89, 3.783, 2.887], [7.89, 3.024, 14.188], [1.588, 7.909, 3.107], [10.383, 5.213, 12.25], [4.526, 10.418, 2.431], [4.552, 3.93, 14.693], [12.985, 2.871, 13.899], [1.685, 1.729, 1.027], [9.547, 5.616, 4.201], [1.25, 10.501, 11.609], [2.352, 2.001, 6.896], [6.634, 0.483, 1.514], [5.576, 2.233, 7.927], [4.964, 1.178, 12.786], [3.389, 4.694, 3.888], [5.179, 8.078, 7.351], [7.903, 0.14, 6.325], [3.654, 14.172, 3.316], [6.719, 13.904, 9.977], [0.227, 14.548, 3.758], [8.489, 14.548, 12.77], [1.657, 3.103, 12.106], [10.688, 8.711, 9.779], [10.529, 13.656, 8.467], [14.453, 13.897, 7.463], [4.968, 13.504, 1.541], [6.128, 7.605, 3.693], [1.481, 14.639, 14.22], [10.309, 0.545, 0.981], [5.78, 10.984, 4.353], [0.707, 5.706, 5.967], [5.427, 3.233, 11.706], [0.972, 11.334, 1.792], [8.327, 11.737, 0.76], [8.486, 6.399, 0.64], [2.628, 7.245, 12.755], [0.533, 11.543, 9.531], [8.597, 10.976, 11.521], [10.694, 9.002, 2.944], [12.501, 7.465, 6.086]]}}, "structure_relaxed_by_dft": {"cubic_cell_side_angstrom": 14.719, "positions_angstrom": {"As": [[9.701, 1.457, 13.545], [2.836, 6.848, 4.93], [8.729, 3.989, 1.453], [0.374, 1.517, 8.133], [0.151, 13.602, 11.051], [13.829, 6.752, 4.456], [3.443, 2.877, 8.933], [8.976, 8.507, 11.575], [6.218, 9.57, 8.956], [14.472, 5.898, 9.576]], "Ge": [[2.708, 1.016, 12.205], [10.063, 13.632, 6.267], [5.592, 12.638, 8.34], [10.368, 7.604, 4.956], [5.556, 5.942, 8.068], [8.425, 0.082, 8.672], [7.277, 10.882, 13.573], [13.59, 4.442, 0.672], [14.192, 12.299, 3.183], [12.421, 4.289, 12.036], [11.515, 10.933, 3.917], [6.82, 3.186, 9.731], [10.4, 6.435, 14.139], [2.138, 3.53, 14.327], [4.546, 9.544, 13.016], [5.229, 5.585, 2.719], [13.552, 0.256, 5.57], [7.459, 6.569, 5.143], [8.583, 13.823, 0.636], [4.194, 12.649, 4.917], [2.519, 10.223, 3.23]], "Se": [[14.04, 8.287, 9.118], [2.42, 14.343, 10.331], [8.574, 8.261, 6.383], [8.971, 2.194, 9.656], [3.35, 5.323, 8.667], [5.109, 11.844, 13.089], [4.272, 10.982, 9.377], [11.377, 0.049, 4.682], [12.363, 5.009, 8.759], [4.6, 6.114, 0.5], [12.122, 12.176, 1.993], [12.516, 4.711, 4.159], [6.404, 4.748, 6.207], [4.058, 8.279, 11.028], [12.554, 9.02, 10.723], [13.625, 2.437, 6.439], [4.343, 13.994, 6.871], [7.127, 5.585, 9.823], [1.032, 5.459, 0.348], [13.598, 10.994, 5.086], [10.418, 8.722, 13.498], [14.073, 5.974, 11.944], [2.387, 8.969, 13.936], [13.782, 3.322, 2.781], [12.539, 3.035, 10.03], [12.357, 6.451, 0.794], [9.673, 11.495, 5.292], [7.183, 11.181, 7.394], [0.696, 12.152, 12.886], [6.517, 8.67, 14.04], [2.367, 11.142, 5.386], [6.763, 3.754, 2.884], [7.872, 2.859, 14.248], [1.927, 7.932, 2.972], [10.194, 5.074, 12.213], [4.629, 10.796, 2.249], [4.478, 3.844, 14.659], [12.843, 2.807, 13.856], [1.48, 1.662, 0.928], [9.426, 5.56, 4.248], [0.788, 10.258, 11.397], [2.302, 2.271, 6.911], [7.361, 0.275, 2.289], [5.544, 2.333, 7.926], [5.029, 1.282, 12.653], [3.305, 4.738, 3.857], [5.142, 8.156, 7.323], [7.937, 14.71, 6.34], [3.772, 14.465, 3.354], [6.63, 13.989, 9.99], [0.233, 14.502, 3.676], [8.19, 14.317, 13.07], [1.584, 3.084, 12.044], [10.46, 8.478, 9.671], [10.538, 13.67, 8.604], [14.628, 13.917, 7.414], [5.204, 14.299, 1.559], [6.023, 7.645, 3.572], [1.887, 14.541, 14.157], [10.604, 0.36, 0.819], [5.909, 11.184, 4.192], [0.785, 6.052, 6.024], [5.487, 3.393, 11.685], [1.029, 11.298, 1.697], [8.33, 11.486, 0.913], [8.417, 6.259, 0.683], [2.654, 7.048, 12.532], [14.679, 11.697, 9.641], [8.59, 10.917, 11.584], [10.738, 8.893, 2.997], [12.346, 7.46, 6.242]]}}, "run_times": ["melt and quench on a learned NEP in LAMMPS, and an anneal on PET-MAD-S 1.6, 6 runs (98 to 102 atoms): 1,160 to 1,791 s each on 4 vCPUs (AMD EPYC).", "r²SCAN+rVV10 relaxation in VASP, 6 runs (98 to 102 atoms): 426 to 1,219 s each on 16 vCPUs (AMD EPYC).", "r²SCAN response to a field in VASP, 4 runs (98 to 102 atoms): 933 to 2,775 s each on 16 vCPUs (AMD EPYC, Intel Xeon).", "r²SCAN+rVV10 force constants in VASP, 4 runs (98 to 102 atoms): 562 to 804 s each on 16 vCPUs (AMD EPYC, Intel Xeon).", "r²SCAN+rVV10 elastic constants in VASP, 6 runs (98 to 102 atoms): 815 to 1,258 s each on 16 vCPUs (AMD EPYC, Intel Xeon).", "HSE06 levels in VASP, 4 runs (98 to 102 atoms): 144 to 200 s each on 16 vCPUs (AMD EPYC).", "r²SCAN optical spectrum in VASP, 4 runs (98 to 102 atoms): 465 to 657 s each on 16 vCPUs (AMD EPYC)."]}